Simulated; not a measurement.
{"formula": "Ba3GaO5", "space_group": "I4/mcm", "property": "thermal expansion", "method": {"name": "harmonic phonons by finite displacements in r²SCAN", "program": "The DFT code for the forces and phonopy 4.13 for the interpolation, with our own scripts for the force constants and sums"}, "notes": ["The electrons are smeared by 0.15 eV, which weakens any anomaly that comes from the Fermi surface.", "The k-points can move a metal's low modes far: in our tests a denser mesh raised one by half in one metal, and made a large imaginary one real in another.", "The spectrum is that of this magnetic state, and weak moments that the real metal lacks could hide an instability.", "r²SCAN can invent an imaginary mode in a magnetic metal: in our test it gave a stable ferromagnet (hcp Co) a large one, in two programs.", "Wavevectors q are in the reciprocal axes of the conventional cell.", "The remaining notes are on the crystal's structure and ground state.", "r²SCAN can give a metal moments that are too large, or that the real one lacks, and can choose the wrong order."], "caution": "Some of these results are doubtful; see the notes after them.", "values": {"mean_linear_expansion_at_300_K_1e-6_per_K": null}, "structure": {"cell": {"a": 7.233, "c": 11.838}, "sites": [["Ba", "4a", 0, 0, 0.25], ["Ba", "8h", 0.1745, 0.6745, 0], ["Ga", "4b", 0, 0.5, 0.25], ["O", "4c", 0, 0, 0], ["O", "16l", 0.1401, 0.6401, 0.3489]], "relaxed_in": "r²SCAN", "starting_structure": "a calculated one from the Alexandria database"}, "ground_state": {"method": "r²SCAN", "program": "dft", "energy_above_hull_meV_per_atom": 57, "magnetic_order": "ferromagnetic"}, "notes_on_the_results": {"notes": ["No expansion was calculated, since the quasi-harmonic approximation needs every phonon to be real.", "Harmonic force constants are symmetric, but those from this crystal's frozen waves depart from that by up to 2.5 eV/Å², where under 0.01 is usual. So the waves' forces are unsound, perhaps because the electrons didn't keep one state as the atoms moved, and they don't show whether the crystal would distort. None of the spectrum's numbers counts as a value.", "The imaginary modes weren't calculated again with more k-points, although too few can make one where the bands are steep.", "There are imaginary modes at 4 of the 4 wavevectors that were calculated. The lowest calculated mode is 474i cm⁻¹ at the zone-boundary point q = (0, 0, 1). It has 64% of its kinetic energy on O and 36% on Ba, and moves the atoms mostly perpendicular to c. O moves furthest.", "The remaining notes are on the crystal's structure and ground state.", "The crystal's carriers and moments are those of holes in its anions' p bands. A functional without exact exchange spreads such holes too far, and so can a hybrid on the same symmetric structure. A real crystal would probably trap them, on single anions or in bonds between two, and not be a magnetic metal."], "on_the_method": {"known_error": "This calculation's forces are unsound, so the errors that the method had in our tests don't apply to it."}}, "run_times": {"this_property": ["r²SCAN single point, 42 runs (spin-polarised): from 29 s (18 atoms, 8×8×8 k-mesh) to 38 min (36 atoms, 256 k-points) on 16 vCPUs, summing to 9.4 h.", "phonopy, phonon spectrum and thermal properties from given force constants (18 atoms): 2 s on 4 vCPUs (AMD EPYC).", "phonopy, phonon density of states from given force constants (18 atoms): 2 s on 4 vCPUs (AMD EPYC).", "Together these used 151 vCPU-hours."]}}